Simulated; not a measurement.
{"formula": "C16H20CuN4O6", "space_group": "P-1", "property": "surface energy and band edges", "of": {"face": "(0 1 -2)", "terminations": ["CHO (out of CHO2), with O at 0.15 Å and C2H2 at 0.62 Å beneath it as cut", "H, with H at 0.13 Å, O (out of CHO2) at 0.39 Å and 2 C at 0.56 Å beneath it as cut"]}, "method": {"name": "r²SCAN+rVV10 on a slab", "program": "dft"}, "notes": ["The cut isn't flat, but goes round some atoms.", "The cut breaks 2.0 C–C (1.36 to 1.51 Å), 2.0 N–C (1.32 to 1.42 Å), 1.0 Cu–O (1.94 Å), 1.0 C–O (1.25 Å) and 1.0 H–O (0.99 Å) bonds per nm², for the two new faces together.", "The slab's two sides differ, so its energy and stress are their means, and any pair of numbers is in the order of the terminations.", "The slab is bare and stoichiometric. A learned potential (PET-OMat) chose its cut and starting positions, from which r²SCAN+rVV10 relaxed it, with its middle held.", "The remaining notes are on the crystal's structure and ground state.", "r²SCAN binds monovalent Cu in oxides too weakly against divalent Cu and the metal, by about 0.1 eV for each Cu atom in our test against measurement. So it makes Cu₂O unstable against CuO and Cu, though the real one is stable.", "Without a U, the gap in r²SCAN+rVV10 of a compound with moments on an open d shell can be several times too narrow.", "r²SCAN+rVV10 can choose the wrong magnetic order, or give one to a crystal that really has none."], "caution": "The crystal's structure or ground state is in some doubt; see the notes after the results.", "values": {"mean_surface_energy_J_per_m2": null, "ionisation_energy_eV": null, "electron_affinity_eV": null}, "structure": {"cell": {"a": 4.156, "b": 9.444, "c": 11.215, "alpha": 75.07, "beta": 85.74, "gamma": 79.32}, "sites": [["N", "2i", 0.2695, 0.9249, 0.87], ["N", "2i", 0.4025, 0.087, 0.2915], ["H", "2i", 0.0898, 0.4841, 0.1289], ["H", "2i", 0.1431, 0.2522, 0.4478], ["H", "2i", 0.1964, 0.8251, 0.3697], ["H", "2i", 0.1379, 0.71, 0.899], ["H", "2i", 0.2014, 0.4896, 0.753], ["H", "2i", 0.2431, 0.5739, 0.3382], ["H", "2i", 0.2596, 0.5168, 0.4816], ["H", "2i", 0.3234, 0.4338, 0.9102], ["H", "2i", 0.4547, 0.3062, 0.304], ["H", "2i", 0.4814, 0.8947, 0.2163], ["Cu", "1a", 0, 0, 0], ["C", "2i", 0.0356, 0.2914, 0.8598], ["C", "2i", 0.0821, 0.1415, 0.4697], ["C", "2i", 0.114, 0.902, 0.4267], ["C", "2i", 0.1278, 0.4418, 0.8481], ["C", "2i", 0.1968, 0.0435, 0.3961], ["C", "2i", 0.2816, 0.7887, 0.8454], ["C", "2i", 0.4635, 0.9972, 0.787], ["C", "2i", 0.4829, 0.7796, 0.7453], ["O", "2i", 0.1598, 0.1876, 0.9499], ["O", "2i", 0.1571, 0.7237, 0.2146], ["O", "2i", 0.294, 0.4836, 0.4064]], "relaxed_in": "r²SCAN+rVV10", "starting_structure": "a measured one from the Crystallography Open Database", "slab": {"atoms": 188, "thickness_A": 16.8, "surface_cell": {"a": 4.16, "b": 23.94, "gamma": 90.4}}}, "ground_state": {"method": "r²SCAN+rVV10", "program": "dft", "energy_above_hull_meV_per_atom": 182, "magnetic_order": "ferromagnetic", "kind_of_order_is_decided_in_this_method": false}, "notes_on_the_results": {"notes": ["The slab, or the cell that it's set against, may not have kept the crystal's state of spins and orbitals, since the slab has under a quarter of that cell's gap. More than 3.5 Å below the face, neighbouring atoms move 2.7 Å against each other as the slab relaxes, so it may no longer be a piece of this crystal. So its figures are unreliable, and none is given as a value.", "The remaining notes are on the crystal's structure and ground state.", "Its volume ends 7% smaller and its cell's a ends 12% shorter than in the measured structure from which it began. The calculation leaves out thermal and zero-point expansion.", "The magnetic order is undecided, since the lowest states are too close to rank with confidence."], "on_the_method": {"known_error": "None applies, since it gives no value."}}, "run_times": {"this_property": ["The learned potential PET-OMat, first guess at the structure, which DFT may not use (47 atoms): 29 s on 4 vCPUs (AMD EPYC).", "The learned potential PET-OMat, screening and relaxations of candidate slabs, 6 runs: from 8 s (at most 96 atoms) to 15 min (at most 200 atoms, 11 faces) on 16 vCPUs, summing to 45 min.", "r²SCAN+rVV10 single point, 9 runs (spin-polarised): from 13 s (47 atoms, 30 k-points) to 31 min (188 atoms, 52 k-points, cell with vacuum) on 16 vCPUs (AMD EPYC), summing to 78 min.", "r²SCAN+rVV10 single point (282 atoms, 39 k-points, spin-polarised, cell with vacuum): 57 min on 32 vCPUs (Intel Xeon).", "r²SCAN+rVV10 relaxation in a fixed cell, 4 runs (spin-polarised, cell with vacuum): from 5.5 min (141 atoms, 4 k-points, 31 steps) to 20 min (188 atoms, 18 k-points, 20 steps) on 16 vCPUs (AMD EPYC), summing to 46 min.", "r²SCAN+rVV10 single point with band energies (47 atoms, 20 k-points, bands at 1 k-point, spin-polarised): 10 s on 16 vCPUs (AMD EPYC).", "HSE06 single point with band energies (47 atoms, 20 k-points, bands at 3 k-points, spin-polarised): 45 s on 16 vCPUs (AMD EPYC).", "Together these used 75 vCPU-hours.", "These runs were for 2 cuts of its faces together."]}}